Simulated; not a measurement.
{"formula": "LaPS4", "space_group": "P2_1/m", "property": "orbital make-up of the electronic states", "method": {"name": "r²SCAN+rVV10, with Löwdin's projections of the states", "program": "our DFT code", "known_error": "In our tests on 61 crystals, our DFT code and VASP agreed within 0.05 eV on a centre and 1 point on a share nine times in ten, but another choice of orbitals often changes a share by 10 to 60% of itself, and typically moves a centre by 0.1 eV, or by 0.3 for an early metal's d and 0.7 for a metal's p."}, "notes": ["Our DFT code projects the states on free atoms' orbitals, made orthogonal by Löwdin's method, and our own script averages over energy, so counts and shares are approximate.", "A shell's centre is the mean energy of the middle 80% of its filled states, over all its element's atoms, and its marks are the means around their 10% and 90% points. Its count includes its share of the bonds, so a formally empty shell has one too.", "Energies are from the valence-band top, and states are counted down to −12 eV, or −17 for La 5d, P 3p and S 3p. A shell may have gaps between its marks, so its centre is a mean and needn't be a level. Weight in a distant band can pull a mark far out, and the centre too.", "The shares of the highest filled and the lowest empty state are means over any states that are degenerate with them. Those within 0.3 eV can differ, since a flatter band nearby can outweigh that state.", "The rest of the states lies in shells that aren't named, such as most elements' outer s, or in no orbital, as between the atoms. Most metals' empty p shells aren't projected on, so their neighbours' counts and shares take in part of that weight.", "The d shell of La is wide enough to take in part of the neighbours' states, so its weight in the filled states can be too high.", "The f shell of La is empty in the free atom, so its count is mixed in from other states, and its weight in the filled states depends much on the projection.", "r²SCAN puts the empty f levels of La too low, so their share of the lowest empty states can be too high.", "The remaining notes are on the crystal's structure and ground state.", "The gap in r²SCAN+rVV10 is typically 20 to 30% too narrow, by our tests."], "caution": "The crystal's structure or ground state is in some doubt; see the notes after the results.", "structure": {"cell": {"a": 6.738, "b": 6.466, "c": 6.928, "beta": 94.48}, "sites": [["La", "2e", 0.2197, 0.25, 0.4258], ["P", "2e", 0.7098, 0.25, 0.2837], ["S", "2e", 0.4617, 0.25, 0.1063], ["S", "2e", 0.6485, 0.25, 0.5735], ["S", "4f", 0.1118, -0.0003, 0.7601]], "relaxed_in": "r²SCAN+rVV10", "starting_structure": "a calculated one from the Open Quantum Materials Database"}, "values": {"filled_shells": {"La 5d": {"electrons_per_atom": 1.7, "centre_eV": null, "lower_mark_eV": null, "upper_mark_eV": -0.8}, "La 4f": {"electrons_per_atom": 0.2, "centre_eV": -1.21, "lower_mark_eV": -3.6, "upper_mark_eV": -0.3}, "P 3p": {"electrons_per_atom": 2.8, "centre_eV": null, "lower_mark_eV": null, "upper_mark_eV": -4.2}, "S 3p": {"electrons_per_atom": 4.5, "centre_eV": -2.14, "lower_mark_eV": -5.6, "upper_mark_eV": -0.5}}, "shares_within_0.3_eV_of_the_valence_band_top_percent": {"S 3p": 92, "La 4f": 2, "La 5d": 2, "P 3p": 1, "the rest": 3}, "shares_within_0.3_eV_of_the_conduction_band_bottom_percent": {"La 5d": 41, "S 3p": 22, "La 4f": 9, "P 3p": 2, "the rest": 26}, "shares_of_the_highest_filled_state_percent": {"S 3p": 93, "La 4f": 3, "La 5d": 1, "P 3p": 1, "the rest": 3}, "shares_of_the_lowest_empty_state_percent": {"La 5d": 43, "S 3p": 24, "La 4f": 4, "P 3p": 3, "the rest": 25}}, "ground_state": {"method": "r²SCAN+rVV10", "program": "our DFT code", "energy_above_hull_meV_per_atom": 48, "magnetic_order": "none"}, "notes_on_the_results": {"notes": ["Part of La 5d lies far down, among the s bands, which pull its lower mark down to −11.8 eV, and can pull its centre too, which comes out at −3.20 eV, so neither is given as a value.", "Part of P 3p lies far down, among the s bands, which pull its lower mark down to −12.6 eV, and can pull its centre too, which comes out at −7.48 eV, so neither is given as a value.", "The remaining notes are on the crystal's structure and ground state.", "The crystal lies 48 meV per atom above another structure of this formula, one from the Materials Project in space group I4_1/acd."]}, "run_times": {"this_property": ["Our DFT code, r²SCAN+rVV10 single point with density of states (12 atoms, 4×4×4 k-mesh, 648-point k-mesh for the density of states): 27 s on 16 vCPUs (AMD EPYC)."]}}